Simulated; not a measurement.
{"formula": "SnSO4", "space_group": "Pnma", "property": "Seebeck coefficient against doping and temperature", "of": {"carriers": "electrons"}, "method": {"name": "Boltzmann equation at a constant relaxation time, on HSE06's bands with spin–orbit coupling, as our own script fitted them to its levels and r²SCAN's", "program": "The DFT code and BoltzTraP2 26.3.1", "known_error": "In our only tests with gaps over 1 eV in r²SCAN, on three oxides and TiCoSb, whose gaps reach 2.2 eV, it fell short of all 14 measured coefficients, typically by a third. Our checks add no k-points between the lines that a note describes, so a value can occasionally be off by several times what they show, above all where many bands cross near an edge, as in a supercell."}, "notes": ["Each mass is that of one parabolic band with as many electrons and the same conductivity or Seebeck coefficient.", "The values without an axis are for grains of all orientations side by side.", "While one sign of carrier conducts, the coefficient depends on how the relaxation time changes with energy, and not on its length. The second set of values has scattering in proportion to the density of states, which in doped crystals missed measurements by more, nearly always falling short, and sometimes had the wrong sign.", "Doping only moves the Fermi level in the static crystal's bands, which is crude at 10²¹ per cm³. Phonon drag and polarons are left out, and whether the crystal can be so doped or so heated isn't calculated.", "The remaining notes are on the crystal's structure and ground state.", "The gap in r²SCAN+rVV10 is typically 20 to 30% too narrow, by our tests."], "caution": "Some of these results are doubtful; see the notes after them.", "structure": {"cell": {"a": 8.75, "b": 5.339, "c": 7.093}, "sites": [["Sn", "4c", 0.2153, 0.25, 0.2167], ["S", "4c", 0.0775, 0.25, 0.6767], ["O", "4c", 0.2014, 0.25, 0.5317], ["O", "4c", 0.4244, 0.25, 0.9036], ["O", "8d", 0.1002, 0.0229, 0.7963]], "relaxed_in": "r²SCAN+rVV10", "starting_structure": "a calculated one from the Materials Project"}, "values": {"net_doping_per_cm3": [1e+18, 1e+19, 1e+20, 1e+21], "seebeck_coefficient_microvolt_per_K": {"300 K": [-552, -354, -170, -60], "600 K": [-650, -452, -260, -107], "900 K": [-708, -510, -315, -138]}, "seebeck_coefficient_with_scattering_by_density_of_states_microvolt_per_K": {"300 K": [-504, -308, -128, -15], "600 K": [-588, -390, -197, -42], "900 K": [-638, -440, -245, -72]}, "seebeck_coefficient_by_axis_microvolt_per_K": {"a": {"300 K": [-551, -354, -169, -58], "600 K": [-649, -451, -259, -106], "900 K": [-709, -511, -315, -141]}, "b": {"300 K": [-555, -358, -174, -72], "600 K": [-663, -465, -273, -119], "900 K": [-721, -523, -327, -146]}, "c": {"300 K": [-549, -352, -166, -45], "600 K": [-637, -439, -246, -87], "900 K": [-690, -492, -297, -121]}}, "conductivity_over_relaxation_time_1e18_per_ohm_m_s": {"300 K": [0.03, 0.3, 3.0, 26], "600 K": [0.028, 0.28, 2.8, 25], "900 K": [0.026, 0.26, 2.5, 22]}, "conductivity_over_relaxation_time_by_axis_1e18_per_ohm_m_s": {"a": {"300 K": [0.042, 0.42, 4.1, 36], "600 K": [0.039, 0.39, 3.9, 34], "900 K": [0.035, 0.35, 3.5, 30]}, "b": {"300 K": [0.025, 0.25, 2.5, 26], "600 K": [0.025, 0.25, 2.5, 25], "900 K": [0.024, 0.24, 2.4, 23]}, "c": {"300 K": [0.023, 0.23, 2.3, 17], "600 K": [0.021, 0.21, 2.0, 15], "900 K": [0.017, 0.17, 1.7, 13]}}, "fermi_level_above_the_conduction_band_bottom_eV": {"300 K": [-0.1, -0.04, 0.04, 0.2], "600 K": [-0.26, -0.14, -0.01, 0.18], "900 K": [-0.45, -0.27, -0.08, 0.15]}, "conductivity_mass_in_electron_masses": {"300 K": [0.94, 0.94, 0.95, 1.1], "600 K": [0.99, 0.99, 1.0, 1.1], "900 K": [1.1, 1.1, 1.1, 1.3]}, "seebeck_mass_in_electron_masses": {"300 K": [1.6, 1.6, 1.6, 2.0], "600 K": [1.7, 1.7, 1.7, 1.9], "900 K": [1.8, 1.8, 1.8, 1.8]}, "highest_power_factor_over_relaxation_time_1e10_W_per_m_K2_s": {"300 K": 9.5, "600 K": 29, "900 K": 43}, "doping_at_that_power_factor_per_cm3": {"300 K": 1e+21, "600 K": 8e+20, "900 K": 8e+20}, "seebeck_coefficient_at_that_power_factor_microvolt_per_K": {"300 K": -60, "600 K": -121, "900 K": -157}, "with_a_coefficient_of_at_least_100_microvolt_per_K": {"highest_power_factor_over_relaxation_time_1e10_W_per_m_K2_s": {"300 K": 8.9}, "doping_at_that_power_factor_per_cm3": {"300 K": 2e+20}, "seebeck_coefficient_at_that_power_factor_microvolt_per_K": {"300 K": -131}}, "gap_of_these_bands_eV": 5.23}, "ground_state": {"method": "r²SCAN+rVV10", "program": "dft", "energy_above_hull_meV_per_atom": 54, "magnetic_order": "none"}, "notes_on_the_results": {"notes": ["The bands are r²SCAN's, corrected by a fit to HSE06's own levels at 37 k-points. Near the edges the fit misses a point that is left out of it by about 2 meV, on average.", "The bands have a gap of 5.23 eV, against a gap of 4.47 eV in r²SCAN with spin–orbit coupling.", "Within 0.3 eV of their bottom, the conduction bands have minima at the zone-boundary point k = (0, 0.5, 0.5) (one valley, shared by 2 bands) and at Γ (one valley, 0.17 eV higher). Here k is in the reciprocal axes of the conventional cell. Valleys with a barrier of under 15 meV between them count as one. Where two bands cross, the interpolation can make the crossing look like a valley.", "The sums count the calculated bands' states within 1.2 eV of the band edges, with BoltzTraP2's limit on the Fermi function's argument (fd._FD_XMAX) set to 60. For the second set, our script finds the mean squared velocity at each energy in bins of 0.005 meV, on up to eight randomly shifted k-meshes.", "BoltzTraP2 interpolated the bands from 927 k-points that symmetry leaves distinct, and misses further points near the edges by about 1 meV. The crystal's lattice planes lie up to 8.8 Å apart, so each k-point near a band edge was put on a line of 12 across the zone, at right angles to those planes. As a check, the sums were repeated with lines of half as many, and with a Fourier series that is smoother from one line to the next, each time with other random shifts. That changes the given tables of Seebeck coefficients and conductivities by 5% or less, with a coefficient's size taken as at least 86 μV/K and at most 500.", "The highest power factor is sought among the dopings of 10¹⁷ to 10²¹ per cm³ that give the coefficient the carriers' own sign, and leave the Fermi level within 0.5 eV of the gap. At 300 K it is still rising at one of those limits. At 300 K its coefficient is under 100 μV/K in size, so the carriers' own conduction of heat would leave a poor thermoelectric.", "The remaining notes are on the crystal's structure and ground state.", "The crystal's relaxation began in space group P2_1/c with 24 atoms in the primitive cell, and ended within 0.03 Å of the higher symmetry of space group Pnma."]}, "run_times": {"this_property": ["r²SCAN single point (24 atoms, 36 k-points): 13 s on 4 vCPUs (AMD EPYC).", "r²SCAN single point (24 atoms, 120 k-points): 11 s on 16 vCPUs (AMD EPYC).", "r²SCAN single point with band energies, 2 runs (24 atoms, 36 k-points): 8 s (bands at 32 k-points) and 13 s (bands at 75 k-points) on 16 vCPUs (AMD EPYC).", "r²SCAN+SOC single point with band energies, 9 runs (24 atoms, 36 k-points): from 12 s (bands at 10 k-points) to 98 s (bands at 65 k-points) on 16 vCPUs, summing to 6.2 min.", "Gaussian-process model of a hybrid's correction to the bands, 3 runs: 2 to 3 s each on 4 vCPUs (AMD EPYC), summing to 8 s.", "HSE06+SOC single point with band energies, 3 runs (24 atoms, 12 k-points, light settings): from 1.9 min (bands at 9 k-points) to 2.6 min (bands at 12 k-points) on 32 vCPUs (Intel Xeon), summing to 6.4 min.", "r²SCAN+SOC single point with band energies, 8 runs (24 atoms, 36 k-points): from 54 s to 5.7 min (both of those: bands at 78 k-points) on 16 vCPUs (Intel Xeon), summing to 22 min.", "BoltzTraP2, band interpolation and Boltzmann transport, 3 runs (24 atoms, 10 bands): from 12 s (927 irreducible k-points) to 18 s (625 irreducible k-points) on 4 vCPUs (AMD EPYC), summing to 48 s.", "BoltzTraP2, band interpolation and search for valleys (24 atoms, 10 bands, 310 irreducible k-points): 4 s on 4 vCPUs (AMD EPYC).", "Together these used 11 vCPU-hours."]}}